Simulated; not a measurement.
{"formula": "ScFe2Ge2", "space_group": "Pbcm", "property": "band gap", "method": {"name": "HSE06, without phonons or spin–orbit coupling", "program": "dft", "known_error": "In our tests HSE06 closed several narrow gaps, of up to 0.3 eV, and an optical one of 0.75 eV. A zero can also be false where the real crystal has a lower symmetry."}, "notes": ["The remaining notes are on the crystal's structure and ground state.", "r²SCAN puts the magnetic metals Cr, Fe and Co too low in energy beside many of their compounds, so one that has been made can seem unstable, most of all where that element is among its competing phases.", "r²SCAN can choose the wrong magnetic order, or give one to a crystal that really has none."], "caution": "Some of these results are doubtful; see the notes after them.", "structure": {"cell": {"a": 7.666, "b": 7.253, "c": 5.211}, "sites": [["Sc", "4d", 0.2451, 0.0939, 0.25], ["Fe", "4c", 0.6158, 0.25, 0], ["Fe", "4d", 0.1135, 0.4867, 0.25], ["Ge", "4c", 0.9505, 0.25, 0], ["Ge", "4d", 0.4134, 0.442, 0.25]], "relaxed_in": "r²SCAN", "starting_structure": "a guess, made by putting other elements into another crystal's structure, and relaxing or resizing it with learned potentials"}, "values": {"band_gap_eV": 0.0}, "ground_state": {"method": "r²SCAN", "program": "dft", "energy_above_hull_meV_per_atom": 42, "band_gap_eV": 0.12, "magnetic_order": "antiferromagnetic"}, "notes_on_the_results": {"notes": ["The valence and conduction bands overlap, by at least 0.29 eV.", "The moments change markedly in HSE06: one on Fe is 2.53 μB, against 1.62 μB in r²SCAN.", "The remaining notes are on the crystal's structure and ground state.", "Another structure of this formula, one built by analogy with a form of YFe₂Ge₂, in space group I4/mmm, lies 22 meV per atom below the crystal.", "Calculated moments can open a gap as narrow as this crystal's in one that is really a metal, as r²SCAN's do in TaSe₂, though a real gap may also be wider."]}, "run_times": {"this_property": ["HSE06 single point with band energies (20 atoms, 36 k-points, bands at 12 k-points, spin-polarised): 2.2 min on 16 vCPUs (AMD EPYC).", "HSE06 single point (20 atoms, 36 k-points, spin-polarised): 89 s on 16 vCPUs (AMD EPYC).", "Together these used 58 vCPU-minutes."]}}